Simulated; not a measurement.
{"formula": "Na3CuAs3", "space_group": "C2/m", "property": "orbital make-up of the electronic states", "method": {"name": "r²SCAN, with Löwdin's projections of the states", "program": "our DFT code", "known_error": "In our tests on 61 crystals, our DFT code and VASP agreed within 0.05 eV on a centre and 1 point on a share nine times in ten, but another choice of orbitals often changes a share by 10 to 60% of itself, and typically moves a centre by 0.1 eV, or by 0.3 for an early metal's d and 0.7 for a metal's p."}, "notes": ["Our DFT code projects the states on free atoms' orbitals, made orthogonal by Löwdin's method, and our own script averages over energy, so counts and shares are approximate.", "A shell's centre is the mean energy of the middle 80% of its filled states, over all its element's atoms, and its marks are the means around their 10% and 90% points. Its count includes its share of the bonds, so a formally empty shell has one too.", "Energies are from the Fermi level, and states are counted down to −12 eV, or −17 for As 4s and As 4p. A shell may have gaps between its marks, so its centre is a mean and needn't be a level. Weight in a distant band can pull a mark far out, and the centre too.", "Densities of states are of both spins, and are converged to about 5%, except beside narrow peaks and in dips. Those at the Fermi level are averaged over about 0.1 eV, so beside a steep edge they take in its tail.", "The rest of the states lies in shells that aren't named, such as most elements' outer s, or in no orbital, as between the atoms. Most metals' empty p shells aren't projected on, so their neighbours' counts and shares take in part of that weight."], "structure": {"cell": {"a": 10.496, "b": 4.379, "c": 13.569, "beta": 111.62}, "sites": [["Na", "4i", 0.0227, 0, 0.3749], ["Na", "4i", 0.0991, 0, 0.918], ["Na", "4i", 0.251, 0, 0.2299], ["Cu", "4i", 0.2556, 0, 0.5951], ["As", "4i", 0.371, 0, 0.4617], ["As", "4i", 0.3907, 0, 0.9231], ["As", "4i", 0.4504, 0, 0.7648]], "relaxed_in": "r²SCAN", "starting_structure": "a calculated one from the Alexandria database"}, "values": {"filled_shells": {"Cu 3d": {"electrons_per_atom": 9.7, "centre_eV": -2.78, "lower_mark_eV": -3.7, "upper_mark_eV": -1.6}, "As 4s": {"electrons_per_atom": 1.7, "centre_eV": -10.85, "lower_mark_eV": -13.1, "upper_mark_eV": -6.4}, "As 4p": {"electrons_per_atom": 4.0, "centre_eV": -2.89, "lower_mark_eV": -5.7, "upper_mark_eV": -0.7}}, "states_at_the_fermi_level_per_eV_per_atom": 0.25, "mean_states_per_eV_per_atom_in_ranges_from_the_fermi_level": {"−1.5 to 0 eV": 0.39, "−0.3 to 0 eV": 0.29, "0 to 0.3 eV": 0.21, "0 to 1.5 eV": 0.15}, "shares_at_the_fermi_level_percent": {"As 4p": 78, "Cu 3d": 12, "As 4s": 3, "the rest": 8}, "states_at_the_fermi_level_per_eV_per_atom_of_its_element": {"Cu 3d": 0.2, "As 4s": 0.015, "As 4p": 0.45}}, "ground_state": {"method": "r²SCAN", "program": "our DFT code", "energy_above_hull_meV_per_atom": 20, "magnetic_order": "none"}, "notes_on_the_results": {"notes": ["Within 1.5 eV of the Fermi level the density of states, per eV and atom and averaged over about 0.1 eV, is highest (0.55) at −1.45 eV. Within 1.5 eV of the Fermi level it is lowest (0.084) at +0.90 eV."]}, "run_times": {"this_property": ["Our DFT code, r²SCAN single point with density of states (14 atoms, 9×9×9 k-mesh, 17×17×17 k-mesh for the density of states): 4.8 min on 16 vCPUs (Intel Xeon)."]}}